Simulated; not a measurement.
{"formula": "Cu3SbSe3", "space_group": "Pnma", "property": "a calculation that gave no result", "of": "a U for most anions' p and metals' d shells, and the gap", "method": {"name": "ACBN0, starting from the crystal as relaxed in r²SCAN", "program": "Octopus 16.4", "in_general": "ACBN0 gives most anions' p shells and most metals' filled or filling d shells a U, from their Hartree–Fock energy, self-consistently in PBEsol without spin–orbit coupling. Its orbitals aren't orthogonalised, which can change gaps by 1 eV. A magnet starts from its ground state's order, and its orbitals' states aren't searched. On 67 crystals, four magnetic, our tests missed measured gaps by 0.5 eV on average, and by up to 2.4. Our own scripts read the gaps from them."}, "notes": ["Its times may leave out other runs that it had begun."], "structure": {"cell": {"a": 8.017, "b": 10.604, "c": 6.829}, "sites": [["Cu", "4c", 0.209, 0.25, 0.0532], ["Cu", "8d", 0.1034, 0.0508, 0.2269], ["Sb", "4c", 0.2472, 0.25, 0.6165], ["Se", "4c", 0.0089, 0.25, 0.3555], ["Se", "8d", 0.1576, 0.0598, 0.8449]], "relaxed_in": "r²SCAN", "starting_structure": "a measured one from the Crystallography Open Database"}, "notes_on_the_results": {"notes": ["The calculation was stopped at our limit on time or memory, which doesn't show that ACBN0 fails here."]}, "run_times": {"this_calculation": ["Octopus, PBEsol ACBN0 self-consistent DFT+U ground state, unfinished (28 atoms, 2×2×2 k-mesh, 40×48×62 real-space grid): 5.8 h on 32 vCPUs (Intel Xeon)."]}}